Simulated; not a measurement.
{"formula": "NiPuF6", "space_group": "R-3", "property": "band gap", "method": {"name": "HSE06, without phonons or spin–orbit coupling", "program": "dft", "known_error": "We have no test on such magnets, and in our tests on four magnetic dioxides of actinides HSE06 missed the measured gap by 0.3 eV on average."}, "notes": ["The least direct gap is taken within one spin.", "Excitations within a partly filled d shell can absorb light far below this gap.", "Spin–orbit coupling, which is left out, splits a partly filled f shell, and may change this gap markedly.", "Coordinates of k are in the reciprocal axes of the conventional cell.", "The remaining notes are on the crystal's structure and ground state.", "A partly filled 5f shell has several states in r²SCAN, and a calculation can end in one that is up to 0.1 eV per atom above the lowest, with another gap and another ranking of the magnetic orders.", "r²SCAN puts the filled 5f levels of plutonium too high and the empty ones too low, so the real gap may be much wider than r²SCAN's, as it was by 1.5 to 2 eV in our tests of three dioxides.", "r²SCAN+U can choose the wrong magnetic order, or give one to a crystal that really has none."], "caution": "The crystal's structure or ground state is in some doubt; see the notes after the results.", "values": {"band_gap_eV": 3.57, "gap_type": "indirect, but nearly direct", "valence_top_at": "zone-boundary point k = (0.5, 0, 0.5)", "conduction_bottom_at": "zone-boundary point k = (0, 0, 1.5)", "least_direct_gap_eV": 3.59, "least_direct_gap_at": "zone-boundary point k = (0.5, 0, 0.5)", "band_gap_with_spin_orbit_eV": null, "sizes_of_the_largest_moments_within_atomic_spheres_μB": {"Pu": 3.54, "Ni": 1.77}}, "structure": {"cell": {"a": 5.179, "c": 15.034}, "sites": [["Ni", "3a", 0, 0, 0], ["Pu", "3b", 0, 0, 0.5], ["F", "18f", 0.015, 0.367, 0.7459]], "relaxed_in": "r²SCAN+U (U = 2.4 eV on Ni)", "starting_structure": "a calculated one from the Alexandria database"}, "ground_state": {"method": "r²SCAN+U", "program": "dft", "energy_above_hull_meV_per_atom": 56, "band_gap_eV": 1.5, "band_gap_with_spin_orbit_eV": 1.56, "magnetic_order": "ferrimagnetic"}, "notes_on_the_results": {"notes": ["Both edges belong to the majority spin.", "HSE06 with spin–orbit coupling isn't set up here for magnets. The change that the coupling makes in r²SCAN+U would leave a gap of 3.63 eV, but what it does to this partly filled shell there needn't hold in HSE06.", "The remaining notes are on the crystal's structure and ground state.", "The ground state's moments on plutonium are the spins alone, without the orbital moments that spin–orbit coupling brings. The real moments on plutonium, and their order, may be quite different, or they may vanish."]}, "run_times": {"this_property": ["HSE06 single point, 2 runs (8 atoms, 4×4×4 k-mesh, spin-polarised): 56 to 66 s each on 16 vCPUs (AMD EPYC).", "PBEsol+U single point, 2 runs (8 atoms, 25 k-points, spin-polarised): 5 to 6 s each on 4 vCPUs (Intel Xeon).", "PBEsol+U search for the lowest filling of the orbitals (8 atoms, 25 k-points, spin-polarised, light settings): 27 s on 4 vCPUs (Intel Xeon).", "Together these used 35 vCPU-minutes."]}}